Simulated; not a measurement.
{"material": "amorphous Ti₀.₆Nb₀.₄O₂.₂ on 4H-SiC", "family": "amorphous insulators on GaN and silicon carbide", "design": {"channel": "4H-SiC", "host": "Ti", "guest": "Nb", "share": 0.4, "nitrogen": 0}, "what": "one cell of amorphous Ti₀.₆Nb₀.₄O₂.₂", "formula": "Nb12Ti18O66", "method": "Quenched from the melt with the learned potential PET-MAD, which also gave the vibrations, and relaxed with its cell in r²SCAN (our DFT code). The gap with vibrations is from one snapshot, so its difference from the gap at rest is noisy. A gap is at Γ. It passes over one filled level for every 20 anions, and up to as many empty ones that are spread over fewer than ten atoms. The optical permittivity is from r²SCAN in VASP.", "check_against_measurements": {"summary": "Barriers for holes were compared with 18 photoemission values from three groups, mostly of simple oxides on GaN. A change of insulator within one group's values was 0.63 eV off, against 1.03 eV for predicting no change, but among the metal oxides alone it was hardly better than predicting no change. Barriers for electrons failed the same check (1.6 eV off, no better than no change), and oxynitrides, the interface's own dipole and the other properties are unchecked.", "properties": {"barrier for holes": {"bar": "missed, with an error in a change of 0.63 eV, where 0.5 was allowed and predicting no change gives 1.03", "least_change_taken_as_resolved": "0.65 eV"}}, "failed": {"barrier for electrons": "an error in a change of 1.63 eV, against a bar of 0.50 and 1.60 for predicting no change"}}, "known_limit": "Against 12 measured cases on GaN and SiC, ten of this method's conduction edges were within about 0.8 eV, as often high as low. MgO's was about 3 eV too low, and that of an oxide of Al and Ti 1.5 eV too high. So a change in the barrier for electrons between insulators was no better than predicting none.", "caveats": ["By our own rule, a cell is partly crystallised if its cations' strongest Bragg peak is over half a perfect crystal's. Glassy ones have 0.15 to 0.4 of it, and some lie between.", "The hybrid's gaps of these glasses can miss those of real films by about 2 eV either way. Silica's is 9.9 eV against a measured 8.9 (Afanas'ev and Stesmans, 2000), and MgO's barriers on GaN are 2.3 eV for holes and 0.1 for electrons, against a measured 1.2 and 2.8 (Supardan and colleagues, 2019)."], "quench_ps": 14.7, "partly_crystallised": false, "density_g_cm3": 3.332, "optical_permittivity_zz": 4.195, "gap_ev": {"r2scan": 3.292, "hse06": 4.43, "dielectric_dependent_pbe0": 5.085, "dielectric_dependent_pbe0_with_vibrations": 4.872}, "cations": {"Nb": {"anions_around": 5.75, "median_bond_angstrom": 1.96}, "Ti": {"anions_around": 5.111, "median_bond_angstrom": 1.881}}, "largest_force_left_ev_angstrom": 0.044, "structure_from_learned_potential": {"lattice_angstrom": [[11.439, 0.0, 0.0], [0.0, 11.439, 0.0], [0.0, 0.0, 11.439]], "sites_fractional": [["O", 0.6868, 0.109, 0.4111], ["O", 0.8115, 0.8467, 0.4739], ["Nb", 0.5373, 0.0384, 0.3905], ["Nb", 0.1829, 0.3854, 0.6209], ["O", 0.3174, 0.5836, 0.281], ["O", 0.2264, 0.6913, 0.0918], ["O", 0.8255, 0.7421, 0.2478], ["O", 0.3291, 0.1047, 0.6389], ["Ti", 0.3978, 0.0913, 0.1087], ["Nb", 0.79, 0.3587, 0.7404], ["O", 0.5786, 0.3336, 0.6313], ["Ti", 0.7826, 0.7031, 0.5335], ["O", 0.6757, 0.3606, 0.438], ["Nb", 0.5984, 0.6858, 0.7828], ["O", 0.3814, 0.9558, 0.4324], ["O", 0.5285, 0.178, 0.0421], ["Ti", 0.0991, 0.6703, 0.0045], ["O", 0.6093, 0.905, 0.3139], ["O", 0.9204, 0.7057, 0.6213], ["O", 0.6067, 0.1161, 0.6974], ["Ti", 0.9501, 0.278, 0.293], ["O", 0.5799, 0.011, 0.8776], ["O", 0.7965, 0.2309, 0.6223], ["Ti", 0.7165, 0.8602, 0.2112], ["Ti", 0.3192, 0.5825, 0.4342], ["O", 0.132, 0.2301, 0.5958], ["Nb", 0.6375, 0.9527, 0.7115], ["O", 0.076, 0.2714, 0.9745], ["O", 0.9483, 0.2233, 0.4426], ["O", 0.8617, 0.9576, 0.2611], ["O", 0.4874, 0.8363, 0.719], ["O", 0.1601, 0.4261, 0.7802], ["Nb", 0.5997, 0.4803, 0.5359], ["Ti", 0.4428, 0.2215, 0.659], ["Ti", 0.2063, 0.6984, 0.2488], ["O", 0.3852, 0.72, 0.5181], ["O", 0.0104, 0.0521, 0.6263], ["Ti", 0.2332, 0.9501, 0.3118], ["O", 0.819, 0.5478, 0.1118], ["O", 0.0234, 0.8733, 0.4903], ["Ti", 0.9605, 0.1992, 0.598], ["Ti", 0.6587, 0.2276, 0.5174], ["Nb", 0.9401, 0.8412, 0.3445], ["Ti", 0.9103, 0.5863, 0.2513], ["O", 0.4638, 0.5013, 0.4607], ["O", 0.9614, 0.2994, 0.7385], ["O", 0.9394, 0.7225, 0.978], ["O", 0.3082, 0.8172, 0.2769], ["O", 0.0929, 0.8578, 0.2768], ["O", 0.6728, 0.3211, 0.8465], ["O", 0.6868, 0.6005, 0.459], ["O", 0.93, 0.6576, 0.4066], ["O", 0.1802, 0.049, 0.4366], ["O", 0.763, 0.4842, 0.6505], ["Ti", 0.0459, 0.6236, 0.5319], ["Nb", 0.4022, 0.865, 0.5754], ["O", 0.3392, 0.3391, 0.65], ["O", 0.6273, 0.7722, 0.1085], ["Ti", 0.0398, 0.3809, 0.8733], ["O", 0.8409, 0.2057, 0.1973], ["O", 0.6784, 0.8379, 0.8501], ["O", 0.04, 0.5248, 0.9664], ["O", 0.1761, 0.734, 0.8813], ["O", 0.0362, 0.4729, 0.5674], ["O", 0.5437, 0.5703, 0.6855], ["O", 0.7202, 0.9652, 0.0834], ["O", 0.7948, 0.9657, 0.6761], ["O", 0.2436, 0.4539, 0.4855], ["O", 0.1621, 0.658, 0.4169], ["O", 0.9298, 0.4334, 0.2934], ["O", 0.0212, 0.8618, 0.7478], ["O", 0.0867, 0.2409, 0.2186], ["O", 0.0418, 0.637, 0.1898], ["O", 0.2404, 0.0406, 0.1859], ["O", 0.463, 0.1005, 0.2585], ["Nb", 0.8416, 0.0861, 0.0849], ["Ti", 0.9305, 0.8896, 0.6209], ["O", 0.4426, 0.9494, 0.0488], ["O", 0.4994, 0.1737, 0.4998], ["O", 0.0024, 0.0619, 0.0597], ["Ti", 0.1571, 0.7871, 0.737], ["O", 0.2453, 0.8986, 0.6435], ["Ti", 0.1859, 0.0611, 0.5866], ["Nb", 0.5682, 0.8594, 0.9839], ["O", 0.1543, 0.6612, 0.6483], ["Nb", 0.8561, 0.5842, 0.9629], ["O", 0.7157, 0.6092, 0.8767], ["O", 0.4973, 0.7276, 0.9142], ["O", 0.4526, 0.2243, 0.8222], ["O", 0.6854, 0.7545, 0.6516], ["Nb", 0.5893, 0.1794, 0.8941], ["O", 0.8757, 0.4371, 0.8717], ["O", 0.2856, 0.1798, 0.0357], ["O", 0.7772, 0.1501, 0.9567], ["Ti", 0.1336, 0.165, 0.0878], ["O", 0.5606, 0.9436, 0.552]]}, "structure_after_r2scan": {"lattice_angstrom": [[11.216, 0.119, -0.193], [0.119, 11.635, -0.164], [-0.193, -0.164, 11.588]], "sites_fractional": [["O", 0.6904, 0.1014, 0.411], ["O", 0.8081, 0.855, 0.4757], ["Nb", 0.5373, 0.0357, 0.3919], ["Nb", 0.1907, 0.3864, 0.616], ["O", 0.313, 0.5794, 0.2803], ["O", 0.1966, 0.6914, 0.0955], ["O", 0.8186, 0.7392, 0.2509], ["O", 0.3326, 0.1143, 0.632], ["Ti", 0.3935, 0.0897, 0.1121], ["Nb", 0.7779, 0.346, 0.7422], ["O", 0.6001, 0.3306, 0.6392], ["Ti", 0.7847, 0.7144, 0.5345], ["O", 0.6794, 0.3562, 0.4385], ["Nb", 0.6012, 0.6902, 0.7785], ["O", 0.3789, 0.9562, 0.4268], ["O", 0.5207, 0.172, 0.0448], ["Ti", 0.1128, 0.6775, 0.9689], ["O", 0.6028, 0.9016, 0.3126], ["O", 0.9229, 0.7211, 0.627], ["O", 0.6028, 0.1135, 0.7075], ["Ti", 0.9373, 0.2786, 0.2938], ["O", 0.5688, 0.0087, 0.8772], ["O", 0.7961, 0.2165, 0.6227], ["Ti", 0.707, 0.8539, 0.2076], ["Ti", 0.3248, 0.5761, 0.4322], ["O", 0.1332, 0.2364, 0.5861], ["Nb", 0.6361, 0.9523, 0.7166], ["O", 0.0674, 0.2718, 0.9744], ["O", 0.9405, 0.2275, 0.4411], ["O", 0.8552, 0.9515, 0.2591], ["O", 0.4851, 0.8407, 0.7125], ["O", 0.1624, 0.4124, 0.7756], ["Nb", 0.6135, 0.4783, 0.5403], ["Ti", 0.4502, 0.2212, 0.6616], ["Ti", 0.1987, 0.6935, 0.2553], ["O", 0.3938, 0.7178, 0.5086], ["O", 0.0168, 0.0577, 0.6212], ["Ti", 0.2293, 0.9465, 0.306], ["O", 0.8279, 0.5538, 0.1034], ["O", 0.0254, 0.8732, 0.4932], ["Ti", 0.9612, 0.2022, 0.5945], ["Ti", 0.6639, 0.2251, 0.5109], ["Nb", 0.9346, 0.8388, 0.3494], ["Ti", 0.9001, 0.5816, 0.2602], ["O", 0.4726, 0.4977, 0.4636], ["O", 0.9573, 0.2961, 0.7362], ["O", 0.9521, 0.722, 0.9712], ["O", 0.3037, 0.8111, 0.2737], ["O", 0.086, 0.8524, 0.2812], ["O", 0.6737, 0.3089, 0.8584], ["O", 0.6982, 0.5947, 0.4699], ["O", 0.9255, 0.6653, 0.4159], ["O", 0.173, 0.0499, 0.4271], ["O", 0.7697, 0.4748, 0.6604], ["Ti", 0.0526, 0.6363, 0.536], ["Nb", 0.4072, 0.863, 0.5634], ["O", 0.352, 0.3464, 0.645], ["O", 0.6161, 0.7686, 0.1034], ["Ti", 0.0394, 0.377, 0.8682], ["O", 0.8261, 0.1977, 0.2041], ["O", 0.6789, 0.8405, 0.851], ["O", 0.0497, 0.5291, 0.9454], ["O", 0.2107, 0.7533, 0.8768], ["O", 0.0469, 0.4897, 0.5726], ["O", 0.5505, 0.5709, 0.6833], ["O", 0.7096, 0.9551, 0.082], ["O", 0.7969, 0.9635, 0.6853], ["O", 0.2464, 0.4539, 0.4814], ["O", 0.1681, 0.6623, 0.4242], ["O", 0.9044, 0.4292, 0.2993], ["O", 0.0368, 0.8747, 0.7491], ["O", 0.0772, 0.2477, 0.2202], ["O", 0.0404, 0.6143, 0.2256], ["O", 0.2351, 0.0347, 0.1846], ["O", 0.462, 0.0996, 0.2619], ["Nb", 0.8342, 0.0754, 0.0959], ["Ti", 0.9366, 0.8971, 0.6239], ["O", 0.436, 0.95, 0.0447], ["O", 0.5041, 0.1751, 0.5006], ["O", 0.9969, 0.0611, 0.0658], ["Ti", 0.1787, 0.8065, 0.7355], ["O", 0.2519, 0.9086, 0.6292], ["Ti", 0.1888, 0.0655, 0.5751], ["Nb", 0.5644, 0.862, 0.9808], ["O", 0.163, 0.6786, 0.6541], ["Nb", 0.8666, 0.5819, 0.9583], ["O", 0.7255, 0.6171, 0.8703], ["O", 0.4954, 0.732, 0.9015], ["O", 0.4473, 0.2273, 0.8228], ["O", 0.6819, 0.7596, 0.6493], ["Nb", 0.5839, 0.1749, 0.9007], ["O", 0.8722, 0.429, 0.8756], ["O", 0.2769, 0.1798, 0.0459], ["O", 0.767, 0.1349, 0.9681], ["Ti", 0.122, 0.1701, 0.0904], ["O", 0.5622, 0.9456, 0.5516]]}, "run_times": ["r²SCAN and HSE06 on the channel's crystal in our DFT code (8 atoms): 8 s on 16 vCPUs (Intel Xeon).", "melt, quench and vibrations of the glass with PET-MAD, 6 runs (96 atoms): 1,550 to 1,651 s each on 4 vCPUs (AMD EPYC).", "r²SCAN relaxation of the glass in our DFT code, 6 runs (96 atoms): 234 to 542 s each on 16 vCPUs (AMD EPYC).", "levels of the glass in our DFT code, once with HSE06 and twice with dielectric-dependent PBE0, 6 runs (96 atoms): 279 to 1,022 s each on 16 vCPUs (AMD EPYC, Intel Xeon).", "melt and quench of the insulator on the channel with PET-MAD, 10 runs (276 atoms): 1,375 to 1,771 s each on 16 vCPUs (AMD EPYC).", "r²SCAN relaxation of the stack in our DFT code, 10 runs (372 atoms): 291 to 764 s each on 16 vCPUs (Intel Xeon)."]}